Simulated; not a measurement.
{"material": "A free film of monoclinic (P2₁/c) Hf0.5Zr0.5O2 with (111) faces, 5 layers of cations thick, at its crystal's own lattice, with 2 × (O replaced by NH) on each face of the cell", "series": ["A free film of monoclinic (P2₁/c) Hf0.5Zr0.5O2 with (111) faces, 5 layers of cations thick, at its crystal's own lattice, with both faces ended alike. What changes is the ending.", "A free film of a compound in the phase monoclinic (P2₁/c) with (111) faces, 5 layers of cations thick, at its crystal's own lattice, with 2 × (O replaced by NH) on each face of the cell. What changes is the compound.", "A free film of Hf0.5Zr0.5O2 with faces that come from the fluorite cube's {111}, 5 layers of cations thick, at its crystal's own lattice, with 2 × (O replaced by NH) on each face of the cell. What changes is the phase and its face.", "A free film of monoclinic (P2₁/c) Hf0.5Zr0.5O2 with (111) faces, 5 layers of cations thick, at its crystal's own lattice, with n × (O replaced by NH) on each face of the cell. What changes is the number n."], "method": "Plane-wave PAW DFT in VASP 6.6.1, with static nuclei and a 600 eV cutoff, on a neutral periodic film of Zr10Hf10O36N4H4 with 14 Å of vacuum and a dipole correction. It was cut from the crystal's r²SCAN+rVV10 structure (indexed on a cell of 5.107, 5.209 and 5.268 Å at 90.0°, 99.2° and 90.0°), with a face of 7.295 × 7.409 Å at 115.0°. Hf and Zr fill alternate planes, which cross the film. Energies are on a 1×2 k-mesh that is shifted off Γ. Levels are on a 2×2 one with Γ, which can miss a band's edge, and so are HSE06's energies, as differences from r²SCAN+rVV10's. One-shot HSE06 is HSE06's energy and levels on r²SCAN+rVV10's orbitals, without self-consistency. There is no vibrational energy, substrate or electrode. The learned potential PET-MAD, with an electrostatic term of ours, relaxed 1043 arrangements of a face on 1 cut of the crystal, with the inside held, and then 48 whole films. With its steps, r²SCAN+rVV10 relaxed 6 structures, and this is the lowest that keeps the phase. The others ended +0.08, +0.13, +0.36, +0.47 and +0.56 eV from it. No larger cell was searched, and no other phase unless the film fell into it. Every atom was free, with no symmetry. The other functionals' values are single points on that structure and on its crystal's. By our own marks, a film keeps its phase if at most a twentieth of its middle layers' bonds break, as few are new, and as vectors they lie within 0.42 Å of the crystal's on average. A bond that moves by over 1.2 Å counts as broken.", "known_errors": ["We have no measured energy for this sort of ending.", "The crystals' ionisation energies in HSE06, one-shot or self-consistent, against 9 from photoemission on oxides and GaN: 7% off on average (our mark is 10%), and 3 are too large in size; the changes between them are 71% off (mark 50%), and 24 of 27 go the right way. This missed our marks.", "A search with twice the effort, from another seed, found a lower form, by over 0.02 J/m², in 3 of 34 films with an ending or moved ions that keep their phase. The largest gain was 0.09 J/m², or 8% of their mean surface energy.", "The records give the forms so found, but a film with no such start may have missed as much.", "With hydrogen on the faces, the levels depend on which of several nearly tied arrangements is lowest. In 33 of our first 94 watered films with several forms, those within 0.1 eV of each other differed by over 0.5 eV in the vacuum's step, and by up to 1.9 eV, or 30% of an ionisation energy.", "In PBEsol, Quantum ESPRESSO's energies for each area differ from VASP's by 1.1% on average, in 82 of our bare films.", "On average over the 306 of our bare Hf0.5Zr0.5O2 films that had both, one-shot HSE06 differs from self-consistent HSE06 by 0.2% in the energy for each area, +0.05 eV (+0.6%) in the ionisation energy and +0.13 eV (+2.4%) in the gap."], "thickness_at_the_crystal's_density_nm": 1.41, "r²SCAN+rVV10_phase": "Of the 56 bonds that its middle has as cut, it has broken 0, and it has made 0 new. As vectors they lie 0.03 Å from the crystal's. The coordination there is 6.7. So it keeps its phase.", "energies": {"about": "The film's energy over that of its crystal and the gases, for the area of its two faces, so it's their mean. The cell takes up 4 NH3 and gives off 4 H2O, as free molecules at 0 K.", "surface_energy_J_per_m2": {"r²SCAN+rVV10": 2.274, "r²SCAN": 2.063, "PBEsol": 1.905, "LDA": 2.144, "one-shot HSE06": 1.893, "spread_as_percent_of_the_main_value": 17}, "the_compound's_usual_phase": "monoclinic (P2₁/c)", "the_film's_energy_over_that_phase's_crystal_and_the_gases_meV_per_cation": {"r²SCAN+rVV10": 695.2, "r²SCAN": 630.7, "PBEsol": 582.4, "LDA": 655.6, "one-shot HSE06": 578.7}, "coverage": "4.08 × (O replaced by NH) per nm²", "energy_of_the_change_from_the_bare_film_eV": {"for": "each (O replaced by NH)", "r²SCAN+rVV10": 0.963, "r²SCAN": 0.997, "PBEsol": 0.864, "LDA": 0.865, "one-shot HSE06": 0.915, "methods_agree_on_the_sign": "yes"}}, "r²SCAN+rVV10_stress": {"about": "The film's stress beyond its crystal's, as the mean of its two faces. It's positive where a face would shrink, and x is along the cell's first axis.", "surface_stress_N_per_m": {"xx": 3.95, "yy": 1.75, "xy": -1.44}}, "levels_eV": {"the_top's_vacuum_over_the_bottom's": {"r²SCAN+rVV10": -0.02, "r²SCAN": -0.02, "PBEsol": -0.01, "LDA": -0.02}, "about_the_edges": "Against the vacuum beside each face. The film's own edges are its last filled and first empty levels, wherever in the film they lie. The crystal's edges are those of the bulk, placed by the mean potential at the middle layers' cations, so they leave out surface states and confinement.", "the_film's_own_edges": {"r²SCAN+rVV10": {"top": {"ionisation_energy": 6.06, "electron_affinity": 1.92}, "bottom": {"ionisation_energy": 6.09, "electron_affinity": 1.94}, "gap": 4.15}, "one-shot HSE06": {"top": {"ionisation_energy": 6.71, "electron_affinity": 1.48}, "bottom": {"ionisation_energy": 6.74, "electron_affinity": 1.5}, "gap": 5.24}}, "the_crystal's_edges": {"r²SCAN+rVV10": {"top": {"ionisation_energy": 6.3, "electron_affinity": 2.03}, "bottom": {"ionisation_energy": 6.32, "electron_affinity": 2.05}, "gap": 4.27}, "one-shot HSE06": {"top": {"ionisation_energy": 7.03, "electron_affinity": 1.58}, "bottom": {"ionisation_energy": 7.05, "electron_affinity": 1.61}, "gap": 5.45}}, "change_in_the_crystal's_ionisation_energy_from_the_bare_film_as_the_faces'_mean": {"r²SCAN+rVV10": -0.97, "one-shot HSE06": -0.97, "methods_agree_on_the_sign": "yes"}}, "r²SCAN+rVV10_structure": {"about": "Coordinations are Hoppe's effective ones, with their weighted bond lengths. An anion's charge is Bader's, with its hydrogens'. A face's anions are those down to 1.2 Å under its outer layer of cations.", "space_group_within_0.05_A": "P1", "its_cut_leaves_two_like_faces": true, "the_crystal": {"coordination": 6.7, "bond_A": 2.134, "bader_charge_e": 2.66, "anions": ["4 O on 3 cations at 2.09 Å, -1.31 e", "4 O on 4 cations at 2.20 Å, -1.36 e"]}, "layers_of_cations_from_the_top": {"coordination": [5.6, 6.7, 6.7, 6.7, 5.6], "bond_A": [2.129, 2.135, 2.132, 2.135, 2.127], "bader_charge_e": [2.58, 2.66, 2.66, 2.65, 2.58]}, "spacings_between_them_A": [2.784, 2.826, 2.825, 2.783], "their_changes_from_the_crystal's_percent": [-1.4, 0.1, 0.0, -1.5], "each_face's_anions_and_any_foreign_ones_inside": {"top": ["1 N on 4 cations at 2.14 Å, -1.70 e", "1 NH2 on 2 cations at 2.31 Å, -0.64 e", "1 O on 2 cations at 2.01 Å, -1.29 e", "4 O on 3 cations at 2.16 Å, -1.34 e", "1 O on 4 cations at 2.20 Å, -1.34 e"], "bottom": ["1 N on 4 cations at 2.14 Å, -1.70 e", "1 NH2 on 2 cations at 2.32 Å, -0.64 e", "1 O on 2 cations at 2.01 Å, -1.29 e", "4 O on 3 cations at 2.16 Å, -1.34 e", "1 O on 4 cations at 2.21 Å, -1.34 e"]}, "cell_A": [[7.295, 0.0, 0.0], [-3.13, 6.715, 0.0], [0.0, 0.0, 29.7]], "fractional_positions": {"H": "0.2105 0.2196 0.7645; 0.4503 0.2858 0.7561; 0.1098 0.8544 0.2454; 0.3487 0.9217 0.2355", "N": "0.3165 0.2487 0.7399; 0.1834 0.6835 0.6743; 0.3725 0.4695 0.3268; 0.2458 0.8934 0.2607", "O": "0.9733 0.3465 0.7206; 0.5334 0.0016 0.7163; 0.9458 0.8560 0.7109; 0.5719 0.5308 0.6728; 0.1259 0.1686 0.6588; 0.7757 0.2763 0.6494; 0.6994 0.9093 0.6348; 0.3501 0.0158 0.6263; 0.8933 0.6554 0.6191; 0.2976 0.4985 0.6123; 0.5360 0.3385 0.5776; 0.9357 0.1722 0.5703; 0.4812 0.8230 0.5650; 0.1423 0.9278 0.5555; 0.0513 0.5584 0.5414; 0.7100 0.6693 0.5330; 0.2603 0.3204 0.5228; 0.6587 0.1624 0.5177; 0.8987 0.9938 0.4829; 0.2970 0.8306 0.4769; 0.8463 0.4814 0.4686; 0.5114 0.5930 0.4596; 0.4197 0.2232 0.4455; 0.0744 0.3275 0.4365; 0.6214 0.9783 0.4292; 0.0213 0.8171 0.4231; 0.2595 0.6576 0.3883; 0.6650 0.4947 0.3810; 0.2062 0.1346 0.3751; 0.8650 0.2423 0.3657; 0.7864 0.8743 0.3516; 0.4319 0.9840 0.3426; 0.9870 0.6230 0.3264; 0.6144 0.3036 0.2900; 0.0245 0.1479 0.2829; 0.5848 0.8020 0.2810", "Hf": "0.8081 0.0615 0.6929; 0.2632 0.9826 0.6929; 0.6171 0.6453 0.6021; 0.1854 0.7177 0.5990; 0.9815 0.3048 0.5052; 0.5472 0.3795 0.5028; 0.3442 0.9636 0.4119; 0.9052 0.0308 0.4085; 0.6889 0.6048 0.3163; 0.2904 0.7050 0.3154", "Zr": "0.2688 0.4503 0.6861; 0.8697 0.5481 0.6854; 0.6526 0.1222 0.5923; 0.2126 0.1891 0.5889; 0.0103 0.7737 0.4981; 0.5751 0.8474 0.4956; 0.3713 0.4341 0.4019; 0.9398 0.5060 0.3989; 0.2951 0.1714 0.3077; 0.7518 0.0910 0.3070"}}, "run_times": ["a crystal's r²SCAN+rVV10 relaxation in VASP, with steps from PET-MAD (12 atoms): 255 s on 16 vCPUs (AMD EPYC).", "a search of the faces with the learned potential PET-MAD, 5 runs (60 to 64 atoms): 207 to 752 s each on 16 vCPUs (AMD EPYC, Intel Xeon).", "a film's r²SCAN+rVV10 relaxation in VASP, with steps from PET-MAD, 7 runs (60 to 64 atoms): 554 to 1,194 s each on 16 vCPUs (AMD EPYC, Intel Xeon).", "relaxations with the learned potential PET-MAD, 3 runs (60 to 64 atoms): 35 to 81 s each on 8 vCPUs (AMD EPYC).", "a film's single points in VASP, in r²SCAN+rVV10, r²SCAN, PBEsol and the LDA, with Bader's charges by critic2, 2 runs (60 to 64 atoms): 1,096 to 1,154 s each on 16 vCPUs (Intel Xeon).", "a film's one-shot HSE06 single point in VASP, after one in r²SCAN+rVV10 (64 atoms): 991 s on 32 vCPUs (AMD EPYC).", "a crystal's single points in VASP, in r²SCAN+rVV10, r²SCAN, PBEsol and the LDA, with Bader's charges by critic2 (12 atoms): 268 s on 8 vCPUs (AMD EPYC).", "a crystal's one-shot HSE06 single point in VASP, after one in r²SCAN+rVV10, 2 runs (12 atoms): 210 to 264 s each on 8 vCPUs (AMD EPYC).", "a crystal's single points in VASP, in r²SCAN+rVV10, r²SCAN, PBEsol and the LDA, with Bader's charges by critic2 (12 atoms): 322 s on 16 vCPUs (AMD EPYC).", "a film's one-shot HSE06 single point in VASP, after one in r²SCAN+rVV10 (60 atoms): 1,545 s on 16 vCPUs (AMD EPYC).", "a molecule's r²SCAN+rVV10 relaxation in VASP, and its single points in the other functionals, 2 runs (3 to 4 atoms): 344 to 457 s each on 16 vCPUs (AMD EPYC, Intel Xeon)."]}